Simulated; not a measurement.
{"formula": "TlBi2ScO6", "space_group": "R3", "property": "Bader charges", "method": {"name": "r²SCAN, with Bader's analysis of the density", "program": "our DFT code", "known_error": "In our tests on over 100 crystals, our DFT code's and VASP's mean charges of an element differed by 0.01 e in the median, and by about 0.3 e at most, in perchlorates, where our DFT code's match a calculation with all the electrons."}, "notes": ["A Bader charge is not an oxidation state: in a salt it's usually smaller, and in an alloy it also counts how the atoms share the space.", "Our own script averages the atoms' charges, and gives any maximum of the density on a bond between two like atoms of a non-metal or metalloid to those atoms.", "The values leave out spin–orbit coupling.", "The remaining notes are on the crystal's structure and ground state.", "The gap in r²SCAN is typically 20 to 30% too narrow, by our tests."], "structure": {"cell": {"a": 5.89, "c": 14.664}, "sites": [["Tl", "3a", 0, 0, 0], ["Bi", "3a", 0, 0, 0.2191], ["Bi", "3a", 0, 0, 0.7231], ["Sc", "3a", 0, 0, 0.5073], ["O", "9b", 0.0212, 0.4202, 0.783], ["O", "9b", 0.043, 0.7589, 0.6131]], "relaxed_in": "r²SCAN", "starting_structure": "a calculated one from the Alexandria database"}, "values": {"mean_charges_e": {"Tl": 1.6, "Bi": 1.92, "Sc": 2.09, "O": -1.25}, "mean_basin_volumes_Å3": {"Tl": 16.0, "Bi": 19.2, "Sc": 8.7, "O": 13.9}}, "ground_state": {"method": "r²SCAN", "program": "our DFT code", "energy_above_hull_meV_per_atom": 42, "magnetic_order": "none"}, "run_times": {"this_property": ["Our DFT code, r²SCAN single point with Bader charges (10 atoms, 320 k-points): 25 s on 4 vCPUs (Intel Xeon)."]}}